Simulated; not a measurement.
{"formula": "Cu3MgCr4O12", "space_group": "Im-3", "property": "magnetic ground state among collinear orders", "method": {"name": "r²SCAN+U (U = 1 eV on Cr)", "program": "dft", "known_error": "On oxides and halides with a U in our tests, it told rightly whether a magnet has a net moment or is an antiferromagnet in 158 of 184, missed measured ordered moments by 0.3 μB on average, and gave an order to 10 of 11 that really have none. Its competing phases and elements may have used any of our builds. Put on one zero, their energies agreed within 0.13 meV per atom in nine of ten, but about one magnetic run in fifty ended in another state."}, "notes": ["The moments are spins alone, and a site's is that within a sphere whose radius is about 0.4 of its atom's shortest bond.", "r²SCAN binds monovalent Cu in oxides too weakly against divalent Cu and the metal, by about 0.1 eV for each Cu atom in our test against measurement. So it makes Cu₂O unstable against CuO and Cu, though the real one is stable."], "caution": "Some of these results are doubtful; see the notes after them.", "values": {"magnetic_order": "antiferromagnetic", "kind_of_order_is_decided_in_this_method": true, "net_moment_μB_per_formula_unit": 0.0, "site_moments_μB": {"Cr": [2.09, -2.09]}, "list_of_orders": [{"order": "the ground state's order (spins opposed in all of the Cr–Cr pairs at 3.61 Å and none at 5.11 Å)", "energy_meV_per_magnetic_atom": -63}, {"order": "spins opposed in 2/3 of the Cr–Cr pairs at 3.61 Å and 2/3 at 5.11 Å", "energy_meV_per_magnetic_atom": -57}, {"order": "spins opposed in 1/3 of the Cr–Cr pairs at 3.61 Å and 2/3 at 5.11 Å", "energy_meV_per_magnetic_atom": -45}, {"order": "spins opposed in half of the Cr–Cr pairs at 3.61 Å and half at 5.11 Å", "energy_meV_per_magnetic_atom": -43}, {"order": "parallel spins", "energy_meV_per_magnetic_atom": 0}]}, "structure": {"cell": {"a": 7.201}, "sites": [["Cu", "6b", 0, 0.5, 0.5], ["Mg", "2a", 0, 0, 0], ["Cr", "8c", 0.25, 0.25, 0.25], ["O", "24g", 0, 0.1719, 0.307]], "relaxed_in": "r²SCAN+U (U = 1 eV on Cr)", "starting_structure": "a calculated one from the Alexandria database"}, "ground_state": {"method": "r²SCAN+U", "program": "dft", "energy_above_hull_meV_per_atom": 71}, "notes_on_the_results": {"notes": ["By their coarse meshes of k-points, the list's energies can be several meV off.", "Spins are opposed in all of the Cr–Cr pairs at 3.60 Å and in none at 5.09 Å. The spins form alternating (111) layers, 2.1 Å apart.", "This is the lowest state found from 15 collinear starts. The list's distances and energies, per Cr, are from rougher runs with fewer k-points, on the structure relaxed from parallel spins. With the two compared states relaxed and with the full k-points, this state lies 71 meV per Cr below parallel spins. The list leaves out further states, from −28 up.", "The electrons with a U may settle in several states, and this is the lowest that a search found in this cell.", "The ground state's Fermi level lies about 0.2 eV below a gap of about 0.5 eV, with 2 holes between them for every 40 atoms.", "The crystal comes out as a metal with its U, which suits insulators: a U favours moments, and an order of charges or orbitals that would open a gap can be missed."]}}